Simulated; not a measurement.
{"formula": "Sc4CoNi2Cu", "space_group": "R-3m", "property": "magnetocrystalline anisotropy and orbital moments", "method": {"name": "r²SCAN with spin–orbit coupling, in the projected form, by second variation, summed by tetrahedra", "program": "dft", "known_error": "On 20 ferromagnetic metals in our tests, given their measured structures and orders, it had the measured easy direction for 16 and the anisotropy constant within a factor of two for 10, but another order can reverse its sign. r²SCAN has no unique form for spins that can tilt. On 60 random magnets with small cells, in the DFT code but with smearing, older PAW data and coarser k-meshes, the spin–orbit part in its multicollinear form, which we trust less, differed from the projected form's by a median of 21%, and had the other sign for 6. In the projected form, second variation came within 10% of self-consistent runs for 56 of the 58 of those that had both."}, "notes": ["In the calculated order, spins are parallel out to 7.76 Å, and opposed in all of the Co–Co pairs at 7.78 Å and in half at 8.97 Å. The real crystal's pattern can be another.", "The anisotropy is for 0 K, and includes the dipolar energy. We haven't tested the orbital moments against measurements.", "An element's sites are numbered as they come in the structure.", "The remaining notes are on the crystal's structure and ground state.", "r²SCAN puts the magnetic metals Cr, Fe and Co too low in energy beside many of their compounds, so one that has been made can seem unstable, most of all where that element is among its competing phases.", "r²SCAN can give a metal moments that are too large, or that the real one lacks, and can choose the wrong order."], "caution": "Some of these results are doubtful; see the notes after them.", "values": {"anisotropy_constant_MJ_per_m3": -0.0066, "anisotropy_energy_meV_per_magnetic_atom": -0.0053, "easy_plane_at_right_angles_to": "c", "direction_is_clear_of_the_k_point_error": true, "orbital_moments_μB": {"spins along c": {"Sc1": -0.004, "Sc2": -0.007, "Co": 0.046, "Ni": 0.027}, "spins along a": {"Sc1": -0.002, "Sc2": -0.005, "Co": 0.046, "Ni": 0.027}}}, "structure": {"cell": {"a": 4.48, "c": 22.004}, "sites": [["Sc", "6c", 0, 0, 0.1229], ["Sc", "6c", 0, 0, 0.3733], ["Co", "3a", 0, 0, 0], ["Ni", "6c", 0, 0, 0.2508], ["Cu", "3b", 0, 0, 0.5]], "relaxed_in": "r²SCAN", "starting_structure": "a calculated one from the Alexandria database"}, "ground_state": {"method": "r²SCAN", "program": "dft", "energy_above_hull_meV_per_atom": 12, "magnetic_order": "antiferromagnetic"}, "notes_on_the_results": {"notes": ["Spin–orbit coupling is added to the collinear state by second variation. In r²SCAN the spin moments within atomic spheres are Sc1 ±0.08, Sc2 ±0.14, Co ±1.34, Ni ±0.41 μB. The magnetic atoms are taken to be those of Co.", "The spins lie in the plane at right angles to c. Along c they cost 0.0053 meV per magnetic atom more, so K = −0.0066 MJ/m³, to within about 0.0007 from the k-points and how they are summed.", "In meV per magnetic atom, the energy along a less that along c is made of −0.0004 from spin–orbit coupling in second variation with smearing, −0.0008 from removing the smearing and −0.0040 from the dipolar fields between the atoms (without a sample's shape). Half the change in each element's spin–orbit energy is Sc −0.0022, Co +0.0093, Ni −0.0068, Cu −0.0007. That splits what two elements cause together equally between them, and would add up to the first part if second order were exact. The shares leave out what removing the smearing adds, so they are at best a rough guide to which element causes the anisotropy.", "Orbital moments are means over a site's atoms, projected on orthogonalised (Löwdin) atomic orbitals, in second variation, and positive where parallel to the atom's spin.", "The elements' parts nearly cancel, so second variation may be far off a self-consistent result.", "The dipolar part is summed over the spin density of the run without spin–orbit coupling. It leaves out each atom's field on itself, taking an atom to be all the points that lie nearest to it. With touching spheres as the atoms, it would be −0.0044 meV per magnetic atom, in place of −0.0040.", "In its projected form, r²SCAN sees the spin density only along the direction that is being tested, so a tilt of the spins away from that direction has no exchange field.", "The finest k-mesh has 1,352 points. The directions' energies are summed on it by tetrahedra, which have no smearing but converge more slowly with the k-mesh. The density, the spin and orbital moments and the elements' shares have a Gaussian smearing of 0.1 eV. The PAW data and the cutoff, of 561 eV, are the defaults of the DFT code."]}, "run_times": {"this_property": ["r²SCAN single point (16 atoms, 169 k-points, spin-polarised): 89 s on 4 vCPUs (Intel Xeon).", "NumPy and SciPy, dipolar sum over the spin density: 17 s on 4 vCPUs (Intel Xeon).", "r²SCAN single point with force-theorem magnetic anisotropy, continued from the converged state, 2 runs (16 atoms, 169 k-points, spin-polarised): 2.5 min and 8.7 min (1,352-point k-mesh for the non-self-consistent bands) on 4 vCPUs (Intel Xeon).", "Together these used 52 vCPU-minutes."]}}